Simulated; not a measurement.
{"title": "A matched pair for the selective deposition of Ru: Ru(tmm)(CO)₃, with BuSH as the inhibitor, on Ru(0001) and on H-terminated Si₃N₄", "precursor": "Ru(tmm)(CO)₃ [tricarbonyl(trimethylenemethane)ruthenium]", "inhibitor": "BuSH [butanethiol]", "co-reactant": "H₂ [hydrogen]", "series": ["Selective deposition: Ru(tmm)(CO)₃ [tricarbonyl(trimethylenemethane)ruthenium], after BuSH [butanethiol], on two surfaces. The first is bare Ru(0001), and the second is each member in turn"], "method": "Plane-wave PAW DFT, on periodic slabs. Learned potentials quenched any glass and proposed the poses and paths, and r²SCAN+rVV10 refined the lowest, so it gives the structures, bond lengths and charges. The other functionals' energies are single points on those structures, with hybrids only where the slab has a gap. A lower pose or path may exist, and only a few sorts of first reaction were searched. On a layer those were up to three sorts at what is left of the surface, and one attack on the inhibitor.", "known_errors": "Such calculations failed our test of whether they predict a measured selectivity. A kinetic rule, which we fixed beforehand, turned their energies into a call of growth on one surface, on the other, or with no selectivity. It was right for 22 of 50 published cases (44%), where always saying “no selectivity” is right for 25. Of the 25 selective cases it got 6 and had 3 backwards, and it called 9 of the other 25 selective. Where all the functionals agreed it was right for 19 of 38. On 24 further cases it got 11, as does that same guess. This tests the slabs, the energies and that rule together, and says nothing of any one energy's accuracy. The simpler comparisons of rates that are given here weren't tested themselves, and neither they nor the methods' agreement should be read as a forecast of whether or where a film grows. Each surface is one small, ideal patch, which is taken to stay as it is. A rate is that of the most reactive site that was found, however scarce, so a face with few such sites can seem as reactive as one with many. Steps, grain boundaries, dirt, later reactions, the precursor's decomposition in the gas and the growth of nuclei are left out, so a ratio of first steps' rates isn't a film's selectivity. This method's transition states missed our check against measurements: r²SCAN+rVV10 put 18 of 19, mostly of small molecules on silicon and metals, lower against the gas than experiments do, and was off by 0.38 eV on average (76% of their mean size, or 3.7 decades in a rate at 250 °C), and rev-vdW-DF2 by 0.30 eV (59%). A second check judged r²SCAN+rVV10's mean errors by pass marks that we fixed beforehand. Its measurements are mostly of small molecules, and its desorptions mostly of weakly bound ones, near 200 K. The 55 free-energy barriers to desorption from metals were 22% off, mostly too high, which passes, but is no better than guessing one value for all (rev-vdW-DF2 was 30% off, mostly too low, and misses). Without Au and Ag r²SCAN+rVV10's error is 32%, which would miss. The 31 on bare oxides and graphite were 18% off, which passes (rev-vdW-DF2 was 29% off, and misses). The 20 prefactors of desorption were 1.5 decades off, mostly too high, which only just passes, but is no better than guessing one value for all. The 16 free-energy barriers to a first reaction on metals were 26% off, mostly too low, which misses (rev-vdW-DF2 was 26% off, mostly too low, and misses). The 14 free-energy barriers to a layer's decomposition on metals were 51% off, mostly too high, which misses, and is no better than guessing one value for all (rev-vdW-DF2 was 50% off, and misses). The worst was four times too high, in a perfect layer that left its fragments no free site, and 3 more layers gave no value. The 10 chances that a precursor reacts at a collision were 4.2 decades off, too high in 8, which misses, and is no better than guessing one value for all (rev-vdW-DF2 was 4.0 decades off, too high in 8, and misses). About half of those references are our estimates from the dose that saturates a face, whereas the calculation is for its best site. The 12 chances that H₂ or CH₄ reacts at a collision with a metal were 1.6 decades off, too high in 12, which passes (rev-vdW-DF2 was 1.0 decades off, too high in 10, and passes). The 43 full layers' densities were 27% off, which misses. On metals the outcome was right for 42 of 43 molecules that react on heating, and 18 of 27 that leave whole, which misses. Another 5 of its slowest cases hadn't ended. No rate was checked for a precursor of Mo, Ru or Hf, on a native oxide, or for any precursor on a layer.", "definitions": "Energies are electronic ones, in eV, with no zero-point term. A binding energy, a top and a reaction energy count from the surface and the molecule apart, and are negative where they lie lower. A reaction's top is its highest saddle, or what stands in for one, and its products may lie higher still. Its barrier is that top above the whole molecule's bound state, as it's given. No barrier was searched between that state and the gas or a path's start, so the desorption barrier is taken as the binding's size. A reaction's values are those of the site where its path was followed, and its product may lie lower at another. A table of the fastest reaction's rates takes each method's own fastest at each temperature. But on a layer each reaction's way in from the gas was followed too, and gives the top where it's the harder step. A layer's loss counts from the intact layer, with any co-reactant apart. It's that of one of the better-held molecules, so a weaker one may go sooner, and the last ones later. A method that has no value for it is given r²SCAN+rVV10's in the fates. Those and the uptakes are a freshly dosed layer's, before any co-reactant. A star marks what is bound to the surface, and ·H a molecule or ligand that has taken up a hydrogen.", "rates": {"about": "Rates are by transition-state theory, from each named method's energies on r²SCAN+rVV10's structures, with a value for each temperature. The spread is the range of the methods' logarithms. rev-vdW-DF2 and optB88-vdW are close kin, so their agreement shows little. Gases are ideal, with their translation, rigid rotation, symmetry number and spin. Calculated vibrations are r²SCAN+rVV10's harmonic ones, of the whole molecule and of the surface's light atoms that it engages. A small imaginary one counts as real, and any under 50 cm⁻¹ is raised to that. Estimated vibrations come from a rule of ours, which turns a gas's rigid motions into soft vibrations and is fitted to calculated ones, so their prefactors are only typical ones. On 919 calculated states, most of them outside that fit, it misses the free energy's thermal part by 12% on average (about 13-fold in a rate at 280 °C), and by far more with bulky ligands, so it's shifted to match a like calculated state where there is one. For a bulky precursor that is bonded or reacting on an insulator's layer, that shift instead comes from fits of ours to how tightly its structure is held, made on about 4,000 calculated states. With each face left out in turn, they miss those states' thermal part by 5% on average (about threefold in a rate at 250 °C). They're less sure in the most crowded states, and at a top that is no saddle. On a conductor's layer the same fits are used, and are less sure, since they were made on insulators. They're corrected there by half of their mean miss on the clean face, for that precursor or else for others. Every site is taken to cover 0.2 nm², to match the calculated one, to ignore its neighbours and to trap each molecule that strikes it while it's empty. Desorption follows from that by detailed balance. “At once” marks a constant over kT/h, about 10¹³ s⁻¹, where this theory fails and no spread is given. A reaction's rate is how fast an unreacted site is converted for good, if that were its only reaction. A product can fall back until its by-product leaves, or until a further step uses it up, which is assumed to take a second. Only the time that a site spends unreacted is counted, so a rate can exceed that step's. A layer's group that leaves as a molecule counts as lost only once it's in the gas. An H atom that splits off an arriving molecule on a metal is assumed not to return. The rate includes the wait for a molecule, so it can't exceed the collisions, and methods that all reach that limit may still differ on the barrier. Tunnelling, other conformers and a weakly bound molecule's free gliding are left out, so the spread isn't the whole error. These are single steps on an ideal face, and not rates of growth.", "celsius": [150, 250, 350], "pressures_Pa": {"precursor": 10, "inhibitor": 100, "co-reactant": 100}}, "surfaces": {"Ru(0001)": {"is": "bare Ru(0001)", "work_function_eV": {"r²SCAN+rVV10": 5.15}}, "H-terminated Si₃N₄": {"is": "β-Si₃N₄(0001) with 6.0 Si–H and 6.0 NH per nm²", "note": "The crystal's own narrow channels run straight through the slab, to its held back.", "slab's_band_edges_from_the_vacuum_eV": {"r²SCAN+rVV10": {"highest_filled": -5.17, "lowest_empty": -0.59}, "HSE06-D3(BJ)": {"highest_filled": -5.73, "lowest_empty": -0.74}}}}, "precursor_on_the_clean_surfaces": {"Ru(0001)": {"cell": "1.01 nm², 64 atoms before the gas, 3×3 k-points and 540 eV", "doubts": ["Some of these results are doubtful; see the notes after them."], "whole_molecule": {"held_by": "10 bonds between its C and the face's Ru, 3 bonds between its Ru and the face's Ru and 1 bond between its O and the face's Ru", "shortest_distances_Å": {"its C to the face's Ru": 2.0, "its Ru to the face's Ru": 2.66, "its O to the face's Ru": 2.19}, "its_most_stretched_bond": "Ru–C, by 61%", "bader_charge_of_the_bound_molecule_e": -1.39, "binding_energy_eV": {"r²SCAN+rVV10": -4.17, "rev-vdW-DF2": -3.54, "optB88-vdW": -3.2, "spread": "0.97 eV (23%)"}, "vibrations": "calculated", "desorption": {"log10_rate_constant_per_second": {"r²SCAN+rVV10": [-32.3, -22.5], "rev-vdW-DF2": [-24.7, -16.3, -10.7], "optB88-vdW": [-20.7, -13.1, -8.0]}}}, "fastest_reaction_by_r²SCAN+rVV10_at_250_C": {"equation": "Ru(tmm)(CO)₃ → C₇H₅O₃Ru* + H*, by C–H scission", "doubts": ["Its top is the highest structure on the lowest way through all that DFT's search calculated, and may be no true saddle.", "Some of these results are doubtful; see the notes after them."], "sort": "scission of one of its C–H bonds", "lengths_at_its_top_Å": {"C–H, parting": 1.57}, "bader_charge_of_the_gas's_atoms_at_its_end_e": -1.74, "reaction_energy_eV": {"r²SCAN+rVV10": -4.55, "rev-vdW-DF2": -3.88, "optB88-vdW": -3.49, "spread": "1.06 eV (23%)"}, "vibrations": "calculated", "notes_on_the_results": {"doubts": ["An approximate top stands in for its transition state, so its rate is rough."]}}, "other_reactions": [{"equation": "Ru(tmm)(CO)₃ → Ru(tmm)(CO)₂* + CO*", "doubts": ["Some of these results are doubtful; see the notes after them."], "r²SCAN+rVV10": {"reaction_energy_eV": -4.26}, "notes_on_the_results": {"doubts": ["At 250 °C its product mostly falls back.", "Its top has no imaginary vibration among the atoms that were moved, so it's very flat, or needs more of the face to move.", "Its reaction energy is that of a lower form of the product, to which no way was calculated."]}}], "notes_on_the_results": {"doubts": ["The bound molecule has a bond far longer than in the gas (Ru–C, by 61%), so it's only loosely called whole. Its binding, and the barriers that count from it, are those of a molecule that has already opened or partly come apart."]}}, "H-terminated Si₃N₄": {"cell": "1.50 nm², 141 atoms before the gas, 1×1 k-points and 540 eV", "whole_molecule": {"held_by": "no bond or hydrogen bond, going by distances", "shortest_distances_Å": {"its C to the face's H": 2.5}, "bader_charge_of_the_bound_molecule_e": -0.02, "binding_energy_eV": {"r²SCAN+rVV10": -0.53, "rev-vdW-DF2": -0.46, "optB88-vdW": -0.65, "HSE06-D3(BJ)": -0.63, "ωB97M-V": -0.59, "spread": "0.19 eV (36%)"}, "vibrations": "calculated", "desorption": {"log10_rate_constant_per_second": {"r²SCAN+rVV10": [11.9, "at once"], "rev-vdW-DF2": [12.7, "at once", "at once"], "optB88-vdW": [10.5, 11.8, 12.6], "HSE06-D3(BJ)": [10.8, 12.0, 12.8], "ωB97M-V": [11.2, 12.3, 13.1]}}}, "fastest_reaction_by_r²SCAN+rVV10_at_250_C": {"equation": "Ru(tmm)(CO)₃ → Ru(tmm)(CO)₂* + CO", "doubts": ["Some of these results are doubtful; see the notes after them."], "sort": "loss of its CO to the gas", "lengths_at_its_top_Å": {"Ru–C, parting": 5.18, "Ru–N, forming": 3.01}, "vibrations": "calculated and estimated", "notes_on_the_results": {"doubts": ["A constrained structure stands in for its transition state, so its rate is rough."]}}, "other_reactions": [{"equation": "Si–H* + Ru(tmm)(CO)₃ → Si–Ru(CO)₃(tmm·H)*", "doubts": ["Some of these results are doubtful; see the notes after them."], "r²SCAN+rVV10": {"reaction_energy_eV": -0.53}, "notes_on_the_results": {"doubts": ["Its top is a constrained structure, and no saddle.", "Its reaction energy is that of a lower form of the product, to which no way was calculated."]}}, {"equation": "N–H* + Ru(tmm)(CO)₃ → N–Ru(CO)₃(tmm·H)*", "doubts": ["Some of these results are doubtful; see the notes after them."], "r²SCAN+rVV10": {"reaction_energy_eV": 0.23}, "notes_on_the_results": {"doubts": ["Its reaction energy is that of a lower form of the product, to which no way was calculated."]}}]}}, "inhibitor_on_the_clean_surfaces": {"Ru(0001)": {"cell": "1.01 nm², 64 atoms before the gas, 3×3 k-points and 510 eV", "whole_molecule": {"held_by": "2 bonds between its S and the face's Ru", "shortest_distances_Å": {"its S to the face's Ru": 2.3}, "bader_charge_of_the_bound_molecule_e": -0.01, "binding_energy_eV": {"r²SCAN+rVV10": -2.08, "rev-vdW-DF2": -1.77, "optB88-vdW": -1.71, "spread": "0.37 eV (18%)"}, "vibrations": "calculated", "desorption": {"log10_prefactor_per_second_at_250_C": 18.3, "log10_rate_constant_per_second": {"r²SCAN+rVV10": [-5.8, -1.2, 1.9], "rev-vdW-DF2": [-2.1, 1.8, 4.5], "optB88-vdW": [-1.4, 2.4, 4.9], "spread": [4.4, 3.6, 3.0]}}}, "fastest_reaction_by_r²SCAN+rVV10_at_250_C": {"equation": "BuSH → SBu* + H*, by S–H scission", "sort": "scission of its S–H bond", "lengths_at_its_top_Å": {"S–H, parting": 1.4}, "bader_charge_of_the_gas's_atoms_at_its_end_e": -0.54, "reaction_energy_eV": {"r²SCAN+rVV10": -3.55, "rev-vdW-DF2": -3.14, "optB88-vdW": -3.02, "spread": "0.53 eV (15%)"}, "vibrations": "calculated", "log10_prefactor_per_second_at_250_C": 12.3}, "other_reactions": [{"equation": "BuSH → C₄H₉S* + H*, by C–H scission", "doubts": ["Some of these results are doubtful; see the notes after them."], "r²SCAN+rVV10": {"reaction_energy_eV": -2.51}, "notes_on_the_results": {"doubts": ["Its reaction energy is that of a lower form of the product, to which no way was calculated."]}}]}, "H-terminated Si₃N₄": {"cell": "1.50 nm², 141 atoms before the gas, 1×1 k-points and 510 eV", "whole_molecule": {"held_by": "1 hydrogen bond between its S and the face's H", "shortest_distances_Å": {"its S to the face's H": 2.64}, "bader_charge_of_the_bound_molecule_e": 0.01, "binding_energy_eV": {"r²SCAN+rVV10": -0.56, "rev-vdW-DF2": -0.53, "optB88-vdW": -0.68, "HSE06-D3(BJ)": -0.67, "ωB97M-V": -0.63, "spread": "0.15 eV (27%)"}, "vibrations": "calculated", "desorption": {"log10_prefactor_per_second_at_250_C": 16.7, "log10_rate_constant_per_second": {"r²SCAN+rVV10": [11.3, 12.4, 13.0], "rev-vdW-DF2": [11.7, 12.6, "at once"], "optB88-vdW": [9.9, 11.2, 12.1], "HSE06-D3(BJ)": [9.9, 11.2, 12.1], "ωB97M-V": [10.4, 11.7, 12.4], "spread": [1.8, 1.4, null]}}}, "fastest_reaction_by_r²SCAN+rVV10_at_250_C": {"equation": "Si–H* + BuSH → Si–SBu* + H₂", "sort": "coupling of its S–H with the face's Si–H, which frees H₂", "lengths_at_its_top_Å": {"Si–H, parting": 1.71, "S–H, parting": 1.74, "H–H, forming": 0.93, "S–Si, forming": 2.59}, "reaction_energy_with_the_by_product_in_the_gas_eV": {"r²SCAN+rVV10": -0.69, "rev-vdW-DF2": -0.67, "optB88-vdW": -0.77, "HSE06-D3(BJ)": -0.76, "ωB97M-V": -0.69, "spread": "0.10 eV (14%)"}, "desorption_barrier_of_the_by_product_eV": {"r²SCAN+rVV10": 0.06, "rev-vdW-DF2": 0.07, "optB88-vdW": 0.09, "HSE06-D3(BJ)": 0.08, "ωB97M-V": 0.08, "spread": "0.03 eV"}, "vibrations": "calculated", "log10_prefactor_per_second_at_250_C": 11.6}, "other_reactions": [{"equation": "BuSH → SBu* + H*, by S–H scission, opening one of the face's Si–N bonds", "r²SCAN+rVV10": {"reaction_energy_eV": 0.52}, "notes_on_the_results": {"doubts": ["At 250 °C its product mostly falls back.", "A path with a saddle 0.18 eV lower was passed over, for its poorer product or its other stages."]}}]}}, "inhibitor_layers": {"Ru(0001)": {"form": "a layer of C₄H₉S from BuSH, held by S–Ru bonds (BuSH → C₄H₉S* + ½ H₂)", "molecules_in_the_cell": 9, "molecules_per_nm2": 5.7, "height_Å": 7.7, "bonds_to_the_face": {"S–Ru": {"for_each_molecule": 2.8, "mean_Å": 2.37}}, "share_of_the_face_hidden_from_above": 0.99, "widest_opening_from_above_Å": 0.2, "widest_opening_with_one_missing_Å": 2.3, "energy_of_adding_the_first_eV": {"r²SCAN+rVV10": -2.93, "rev-vdW-DF2": -2.64, "optB88-vdW": -2.6, "spread": "0.33 eV (11%)"}, "loss_by_heat": {"equation": "C₄H₉S* → C₄H₉* + S*", "doubts": ["Some of these results are doubtful; see the notes after them."], "reaction_energy_eV": {"r²SCAN+rVV10": 0.16, "rev-vdW-DF2": 0.11, "optB88-vdW": 0.09, "spread": "0.07 eV (44%)"}, "vibrations": "calculated and estimated", "log10_rate_of_crossing_its_top_per_molecule_per_second": {"r²SCAN+rVV10": [4.7, 6.3, 7.4], "rev-vdW-DF2": [5.4, 6.8, 7.8], "optB88-vdW": [5.0, 6.5, 7.6], "spread": [0.7, 0.5, 0.4]}, "notes_on_the_results": {"doubts": ["By r²SCAN+rVV10 at 250 °C its product mostly falls back, so its rate of crossing is an upper limit on its decomposing by this path.", "In C₄H₉S* → C₄H₉* + S* nothing was followed to the gas. Its products were reached by no joined path, and may still lie far above their lowest places. So the molecule may decompose nearly as fast as it crosses that top.", "Its reaction energy is that of a lower form of the product, to which no way was calculated.", "The layer is crowded, in that its weakest molecule gains 1.0 eV less than a lone one in r²SCAN+rVV10. Any one molecule's loss can relieve that, so a fast loss may only thin the layer.", "Some states of C₄H₉S* → C₄H₈ + SH* were found at another of the layer's molecules than its first path, so the atoms that are listed for those may be a bystander's."]}}, "loss_by_H₂": {"equation": "C₄H₉S* + H₂ → BuSH + H*", "doubts": ["Some of these results are doubtful; see the notes after them."], "note": "In r²SCAN+rVV10 its top is crossed far faster than this, and the rate is set by the escape of what leaves.", "reaction_energy_with_the_by_product_adsorbed_eV": {"r²SCAN+rVV10": 0.46, "rev-vdW-DF2": 0.58, "optB88-vdW": 0.65, "spread": "0.19 eV (41%)"}, "reaction_energy_with_the_by_product_in_the_gas_eV": {"r²SCAN+rVV10": 1.57, "rev-vdW-DF2": 1.49, "optB88-vdW": 1.74, "spread": "0.25 eV (16%)"}, "vibrations": "calculated", "log10_rate_per_molecule_per_second": {"r²SCAN+rVV10": [-9.5, -5.2, -2.9], "rev-vdW-DF2": [-7.8, -4.5, -2.4], "optB88-vdW": [-10.8, -6.9, -4.3], "spread": [3.0, 2.4, 1.9]}, "notes_on_the_results": {"doubts": ["Another proposed path, which might be lower, came to nothing in DFT.", "A stretch of its way has no located saddle, and a higher one may lie there.", "Its saddle is very loose, or another motion's.", "This is of H₂'s binding. No bound state of the whole molecule was found.", "The layer is crowded, in that its weakest molecule gains 1.0 eV less than a lone one in r²SCAN+rVV10. Any one molecule's loss can relieve that, so a fast loss may only thin the layer."]}}}, "H-terminated Si₃N₄": {"no_layer": "No layer was built, since by r²SCAN+rVV10 the whole molecule leaves within a second even at 100 °C, and no reaction that was found would leave a lasting product within an hour at 1 kPa and up to 400 °C."}}, "precursor_on_a_full_layer": {"Ru(0001)": {"note": "These take the layer as given, though r²SCAN+rVV10 doesn't show it to stay at 150 or 250 or 350 °C.", "whole_molecule": {"held_by": "no bond or hydrogen bond, going by distances", "shortest_distances_Å": {"its C to an inhibitor's H": 2.79}, "height_of_its_Ru_above_the_undisturbed_layer's_highest_heavy_atom_Å": 3.1, "bader_charge_of_the_bound_molecule_e": -0.01, "binding_energy_eV": {"r²SCAN+rVV10": -0.4, "rev-vdW-DF2": -0.31, "optB88-vdW": -0.5, "spread": "0.19 eV (48%)"}, "vibrations": "estimated", "desorption": {"log10_rate_constant_per_second": {"r²SCAN+rVV10": ["at once", "at once", "at once"], "rev-vdW-DF2": ["at once", "at once", "at once"], "optB88-vdW": ["at once", "at once"]}}}}}, "precursor_on_a_layer_with_one_molecule_missing": {"Ru(0001)": {"note": "These take the layer as given, though r²SCAN+rVV10 doesn't show it to stay at 150 or 250 or 350 °C.", "not_searched": ["The products of scission of its Ru–CO bond didn't keep their bonds as DFT relaxed them."], "whole_molecule": {"held_by": "no bond or hydrogen bond, going by distances", "shortest_distances_Å": {"its H to an inhibitor's H": 2.17}, "height_of_its_Ru_above_the_undisturbed_layer's_highest_heavy_atom_Å": 2.1, "bader_charge_of_the_bound_molecule_e": -0.01, "binding_energy_eV": {"r²SCAN+rVV10": -0.52, "rev-vdW-DF2": -0.46, "optB88-vdW": -0.69, "spread": "0.23 eV (44%)"}, "vibrations": "estimated", "desorption": {"log10_rate_constant_per_second": {"r²SCAN+rVV10": [12.7, "at once", "at once"], "rev-vdW-DF2": ["at once", "at once", "at once"], "optB88-vdW": [10.6, 12.0, 12.8]}}}, "fastest_reaction_by_r²SCAN+rVV10_at_250_C": {"equation": "Ru(tmm)(CO)₃ → C₇H₅O₃Ru* + H*, by C–H scission", "doubts": ["Some of these results are doubtful; see the notes after them."], "sort": "scission of one of its C–H bonds", "lengths_at_its_top_Å": {"C–H, parting": 1.51}, "reaction_energy_eV": {"r²SCAN+rVV10": -0.26, "rev-vdW-DF2": 0.15, "optB88-vdW": -0.02, "spread": "0.41 eV (158%)"}, "vibrations": "estimated", "log10_prefactor_per_second_at_250_C": 11.2, "notes_on_the_results": {"doubts": ["By r²SCAN+rVV10 at 250 °C its H could return within a second, so its rate holds only if that H is carried off.", "Its saddle wasn't followed down to the reactants and the products."]}}, "other_reactions": [{"doubts": ["Some of these results are doubtful; see the notes after them."], "r²SCAN+rVV10": {"reaction_energy_with_the_by_product_in_the_gas_eV": 0.19}, "notes_on_the_results": {"doubts": ["Its top is a constrained structure, and no saddle.", "Its top is a structure with its bonds held at the far end of the learned potential's path, which was still rising there.", "The path was still rising at its top, so the true one may be higher, unless that rise was only the springs' strain.", "In the learned potential its products didn't keep the equation's bonds while they lay together on the surface, so only their energy apart is given.", "Other bonds changed too, or an inhibitor was pushed up, and the energies include that."]}}]}}, "comparison": {"about": "These are calculated steps on ideal slabs, and no forecast of whether or where a film grows, even where the methods agree. A rule that we built on such steps called 22 of 50 published cases of selective deposition rightly (44%), where always saying “no selectivity” gets 25. What follows comes from the same states as the rates above. The precursor's uptake is how often an empty site gains it for at least a second. Where the bound molecule stays that long, every collision is assumed to count, less any that a calculated saddle before that state turns back. Otherwise it's the collisions times the chance of its likeliest reaction that leaves its central atom there. It has a range where a product can fall back or carry that atom off, or where the whole molecule, if it ignored its neighbours, would fill most sites but leaves within a second, as the further step that uses that state up takes a second or no time. Where r²SCAN+rVV10 has a by-product leave within that second, its calculated exit is the further step, and gives no range. By our own criterion the inhibitor stays where a lone molecule takes the layer's form within 100 s at 100 Pa, and then can't return to the gas within a second. A form that loses an H to a metal, or an acidic one to a bare metallic nitride's N or a metal's adsorbed O (whose hop to the metal is assumed), stays instead unless it's over 0.2 eV uphill in free energy, with that H adsorbed or gone as H₂ at 0.1 Pa, and always where we lack the H's energy. The layer is then taken to be complete, unless heat removes one of its molecules, or takes one over the top of a scission on a metal (other than a β hydrogen's), within a second, which may only thin it, and the precursor then has no rate. Nor has it where a form that wouldn't last crosses such a top, or loses one of two fragments other than H, sooner than it returns to the gas. Otherwise, where no form stays the surface is taken to be clean, though a few molecules may still break there, and where only another form does, whose layer wasn't calculated, the precursor has no rate. A layer is full by our own cut-off on what a further molecule gains, and a missing molecule's site is as it was before the inhibitor came. Further bonds, cross-links and reactions of a molecule's leftover ligands are left out, and only a few sorts of loss were searched. A form that has given off a by-product is assumed not to return, though on a hydroxylated oxide it might, by taking a neighbouring OH's proton.", "the_inhibitor's_fate": {"Ru(0001)": {"r²SCAN+rVV10": ["thins or decomposes", "thins or decomposes", "thins or decomposes"], "rev-vdW-DF2": ["thins or decomposes", "thins or decomposes", "thins or decomposes"], "optB88-vdW": ["thins or decomposes", "thins or decomposes", "thins or decomposes"]}, "H-terminated Si₃N₄": {"r²SCAN+rVV10": ["reacts too slowly to stay", "reacts too slowly to stay", "reacts too slowly to stay"], "rev-vdW-DF2": ["reacts too slowly to stay", "reacts too slowly to stay", "reacts too slowly to stay"], "optB88-vdW": ["reacts too slowly to stay", "reacts too slowly to stay", "reacts too slowly to stay"], "HSE06-D3(BJ)": ["reacts too slowly to stay", "reacts too slowly to stay", "reacts too slowly to stay"], "ωB97M-V": ["reacts too slowly to stay", "reacts too slowly to stay", "reacts too slowly to stay"]}}, "log10_of_the_precursor's_uptake_on_Ru(0001)_over_that_on_H-terminated Si₃N₄": {"without the inhibitor": {"rev-vdW-DF2": [20.5, 17.5, 15.4], "optB88-vdW": [17.9, 15.3, 13.6]}}, "at_250_C": {"the inhibitor": "By r²SCAN+rVV10, on Ru(0001) the inhibitor thins or decomposes, and on H-terminated Si₃N₄ it reacts too slowly to stay. On Ru(0001) heat breaks up a better-held molecule of the layer in very roughly 10^-6 s (C₄H₉S* → C₄H₉* + S*, +0.2 eV), though its fragments may rejoin. What that leaves can differ from the calculated gap.", "without the inhibitor": "By r²SCAN+rVV10, on Ru(0001) the precursor binds by 4.2 eV and stays, and is assumed to be taken up at every collision, which is an upper limit, as any barrier on its way in is left out. On Ru(0001) its bound state already has a bond far longer than in the gas, and so is partly reacted. On H-terminated Si₃N₄ the precursor is taken up by reacting (Ru(tmm)(CO)₃ → Ru(tmm)(CO)₂* + CO), at under 10^-10 s⁻¹. On H-terminated Si₃N₄ the top is no saddle, so the rate is rough. Its calculated uptake is at least tenfold faster on Ru(0001) by all 3 methods."}}, "run_times": {"about": "Measured hours of all the calculations that this pair draws on, most of which other records share. A card is a GPU.", "programs": ["dft", "dft", "PET-MAD-S 1.6.0", "dft-python", "simple-dftd3 1.7"], "r²SCAN+rVV10": {"core_hours": 2310.47}, "rev-vdW-DF2": {"core_hours": 307.82}, "optB88-vdW": {"core_hours": 308.99}, "HSE06-D3(BJ)": {"core_hours": 30.91}, "ωB97M-V": {"core_hours": 134.74, "card_hours": 0.01}, "searches, and other runs": {"core_hours": 1060.54, "card_hours": 0.3}}}